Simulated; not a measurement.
{"formula": "Ba2YCr3O8", "space_group": "P4/mmm", "property": "optical response and colour of a metal", "method": {"name": "r²SCAN+U (U = 1 eV on Cr)", "program": "dft", "known_error": "In our tests on 21 metals, its reflectance near 633 nm missed the measured one by 4 percentage points in the median, but by 19 to 28 in copper, TiN and AuAl₂, and in an earlier test by 38 in VN."}, "notes": ["The spectrum is that of independent particles, without local fields or spin–orbit coupling. The free electrons' damping isn't calculated, but taken as 0.1 eV. The transitions between bands are smeared by 0.1 eV, and their lifetimes, which would smooth peaks and dips, are left out.", "A reflectance is a flat surface's at normal incidence, and the colour is that of its mirror reflection in daylight. They and ε are means over polarisations. The film is free-standing and has that mean ε, and the sunlight is AM1.5G. The sphere is far smaller than the wavelength, and a value for a range is a mean over photon energy.", "These are the figures of the magnetic order that is given, and can change much with that order. The plasma energy and colour can be far off if the moments are false.", "The lowest plasmon is taken as the first energy at which ε₁ rises through zero with an ε₂ under 2, or under 5 if that zero is sharp. The strongest peak of energy loss can lie far higher.", "The remaining notes are on the crystal's structure and ground state.", "r²SCAN+U can choose the wrong magnetic order, or give one to a crystal that really has none."], "caution": "The crystal's structure or ground state is in some doubt; see the notes after the results.", "values": {"unscreened_plasma_energy_of_free_electrons_eV": 1.17, "least_unscreened_plasma_energy_over_polarisations_eV": 0.54, "polarisation_of_plasmon_and_onset": "across c", "lowest_plasmon_eV": 0.56, "interband_onset_eV": 1.31, "width_of_clear_window_above_plasmon_eV": 0.75, "reflectance_percent": {"450 nm": 18, "550 nm": 19, "633 nm": 16, "650 nm": 16}, "permittivity_at_633_nm": {"ε1": 5.1, "ε2": 0.82}, "interband_ε2": {"0.5 eV": 0.1, "0.75 eV": 0.12, "1 eV": 0.21, "1.25 eV": 0.58, "1.5 eV": 1.7, "2 eV": 0.74, "3 eV": 2.4, "5 eV": 3.1}, "colour_CIELAB": {"L*": 50, "a*": -5, "b*": 0, "C*": 5}, "sunlight_absorbed_by_an_opaque_piece_percent": 83, "daylight_through_a_10_nm_film_percent": 82, "width_of_hyperbolic_range_eV": 0.19, "absorption_of_a_small_sphere_in_water_um2_per_um3": {"400 to 700 nm": 5.6, "700 to 1350 nm": 2.0}, "mean_interband_ε2_from_800_to_2500_nm": 0.53}, "structure": {"cell": {"a": 3.92, "c": 11.508}, "sites": [["Ba", "2g", 0, 0, 0.3356], ["Y", "1a", 0, 0, 0], ["Cr", "1d", 0.5, 0.5, 0.5], ["Cr", "2h", 0.5, 0.5, 0.1588], ["O", "2e", 0, 0.5, 0.5], ["O", "2h", 0.5, 0.5, 0.3209], ["O", "4i", 0, 0.5, 0.1219]], "relaxed_in": "r²SCAN+U (U = 1 eV on Cr)", "starting_structure": "a calculated one from the Materials Project"}, "ground_state": {"method": "r²SCAN+U", "program": "dft", "energy_above_hull_meV_per_atom": 80, "magnetic_order": "ferrimagnetic"}, "notes_on_the_results": {"notes": ["The free electrons' plasma energy is 1.17 eV (1.4 across c and 0.5 along c). The plasmon is given for light polarised across c, where the crystal conducts best. With the transitions between bands, the lowest plasmon lies at 0.56 eV, where that polarisation's ε₁ rises through zero and ε₂, with the free electrons' part, is 1.2. By axis, the lowest plasmons are: 0.56 eV across c and none under 8 eV (a zero at 0.20 eV is too damped) along c.", "Up to 8 eV, the mean ε₂ of the transitions between bands has local peaks of 1.7 at 1.6 eV, 2.4 at 2.9 eV and 4.5 at 6.3 eV. For light polarised across c, the ε₂ of the transitions between bands first reaches 1 at 1.31 eV. It stays under 1 from the plasmon up to 1.31 eV, which is a clear window of 0.75 eV.", "At 633 nm, depending on the polarisation, it reflects 17% across c and 14% along c, a contrast of 3 points.", "Between 0.5 and 5 eV, a small sphere of it in water absorbs with its most prominent peak at 3.04 eV, where its cross-section for each volume is 11 μm² per μm³ and ε is 4.0 + 2.8i for the polarisation that absorbs most. By 5 eV that cross-section has risen further, to 16. The sphere's plasmon needs ε₁ near −3.5 and a small ε₂.", "From 0.3 eV, the lowest energy that is looked at, to 0.49 eV the crystal is hyperbolic: ε₁ is negative for one polarisation and positive for another, and in both larger in size than ε₂. The loss matters least at 0.32 eV, where ε is −11 + 5.3i across c and 3.3 + 0.83i along c. Its upper end is set by the negative ε₁, and just beyond it ε is −1.4 + 1.6i across c.", "The remaining notes are on the crystal's structure and ground state.", "The crystal comes out as a metal with its U, which suits insulators: a U favours moments, and an order of charges or orbitals that would open a gap can be missed."]}, "run_times": {"this_property": ["r²SCAN+U single point with independent-particle optics (14 atoms, 600 k-points, 300-point k-mesh for the optics, 150 bands, k·p interpolation between the k-points, spin-polarised): 73 s on 16 vCPUs (Intel Xeon)."]}}